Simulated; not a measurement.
{"formula": "LiPtRhO4", "space_group": "Imma", "property": "relaxed structure and formation energy", "method": {"name": "r²SCAN", "program": "our DFT code", "known_error": "On oxides and halides in our tests, it missed measured formation enthalpies by 0.07 eV per atom and volumes by 1% on average. Its competing phases and elements may have used any of our builds. Put on one zero, their energies agreed within 0.13 meV per atom in nine of ten, but about one magnetic run in fifty ended in another state."}, "notes": ["A learned potential took the relaxation's first steps, and DFT finished it. No distortion of lower symmetry was looked for, except any that an order of spins or orbitals brings, so the crystal may be unstable against one.", "The values with spin–orbit coupling rest on a further run, with no atom moved. All the others leave it out. In our tests on six compounds, our DFT code and VASP differed by 0.01 eV per atom on average in the coupling's effect on the formation energy.", "The hull is built from a list of measured and predicted phases of these elements, in the same method. Most of those were relaxed by a learned potential and then loosely by DFT, which in a few left the potential's cell as it was.", "In our tests the cohesive energies of 22 transition metals missed by 0.4 eV per atom on average, and a compound carries its elements' errors in proportion.", "A label such as O1 counts that element's sites, in the structure's order.", "The formation energy is relative to bcc Li, fcc Pt, fcc Rh and O₂ molecules.", "Our list of phases has no other structure of this formula, so none was compared.", "In our tests on compounds of Rh, Ir, Pd, Pt or Au with oxygen or a halogen, the gap in r²SCAN was typically 30 to 50% narrower than HSE06's, which may itself be too wide."], "values": {"formation_energy_eV_per_atom": -1.138, "energy_above_hull_meV_per_atom": 0, "cohesive_energy_eV_per_atom": 4.58, "band_gap_eV": 1.45, "gap_is_direct": true, "least_direct_gap_eV": 1.45, "density_g_per_cm3": 7.72, "volume_Å3_per_atom": 11.33, "magnetic_order": "none", "formation_energy_with_spin_orbit_eV_per_atom": -1.152, "band_gap_with_spin_orbit_eV": 1.5, "least_direct_gap_with_spin_orbit_eV": 1.5, "dimensions_of_bonding": 3, "is_polar": false, "nearest_neighbours_Å": {"Li–O": 2.03, "Pt–O": 2.03, "Rh–O": 2.05}, "neighbours": {"Li": "4 O (2 at 2.03 and 2 at 2.09 Å) [LiO₄ tetrahedron]", "Pt": "6 O at 2.03 Å [PtO₆ octahedron, angles 82 to 98°]", "Rh": "6 O at 2.05 Å [RhO₆ octahedron, angles 83 to 97°]", "O1": "1 Li at 2.03 Å, 1 Pt at 2.03 Å and 2 Rh at 2.05 Å", "O2": "2 Pt at 2.03 Å, 1 Rh at 2.05 Å and 1 Li at 2.09 Å"}, "shortest_distances_of_other_pairs_Å": {"Rh–Rh": 3.02, "Pt–Rh": 3.04, "Pt–Pt": 3.05, "Li–Pt": 3.51, "Li–Rh": 3.55, "Li–Li": 3.63}, "lowest_mixture_of_other_formulas": [{"formula": "RhO2", "space_group": "P4_2/mnm", "share_of_atoms": 0.429, "formation_energy_eV_per_atom": -0.956, "structure_is_from": "the Materials Project"}, {"formula": "Li2PtO3", "space_group": "C2", "share_of_atoms": 0.343, "formation_energy_eV_per_atom": -1.495, "structure_is_from": "the Materials Project"}, {"formula": "LiPt3O4", "space_group": "P-43n", "share_of_atoms": 0.229, "formation_energy_eV_per_atom": -0.932, "structure_is_by_analogy": true}], "energy_above_that_mixture_meV_per_atom": -3}, "structure": {"cell": {"a": 6.04, "b": 6.11, "c": 8.597}, "sites": [["Li", "4e", 0, 0.25, 0.6328], ["Pt", "4a", 0, 0, 0], ["Rh", "4c", 0.25, 0.25, 0.25], ["O", "8h", 0, 0.0247, 0.2353], ["O", "8i", 0.2215, 0.25, 0.0119]], "relaxed_in": "r²SCAN", "before_relaxation": {"source": "a calculated one from the Alexandria database", "space_group": "Imma", "cell": {"a": 6.135, "b": 6.202, "c": 8.733}, "sites": [["Li", "4e", 0, 0.25, 0.6324], ["Pt", "4a", 0, 0, 0], ["Rh", "4c", 0.25, 0.25, 0.25], ["O", "8h", 0, 0.0262, 0.2349], ["O", "8i", 0.2209, 0.25, 0.0127]]}}, "notes_on_the_results": {"notes": ["Through its 4 O, Li shares corners with 6 Pt and 6 Rh. Through its 6 O, Pt shares edges with 2 Pt and 4 Rh, and corners with 6 Li. Through its 6 O, Rh shares edges with 4 Pt and 2 Rh, and corners with 6 Li.", "The relaxed crystal is itself among the listed phases, one from Alexandria.", "No moments survive from a start with parallel spins.", "The band gap is direct, at the zone-boundary point k = (0, 0, 1). Here k is in the reciprocal axes of the conventional cell."]}, "run_times": {"relaxation_and_ground_state": ["The learned potential PET-MAD, first guess at the structure, which DFT may not use (14 atoms): 10 s on 4 vCPUs (Intel Xeon).", "Our DFT code, r²SCAN single point, 3 runs (14 atoms): from 9 s (48 k-points) to 15 s (6×6×6 k-mesh) on 4 vCPUs (Intel Xeon), summing to 38 s.", "Our DFT code, r²SCAN relaxation (14 atoms, 4×4×4 k-mesh, 6 steps): 16 s on 4 vCPUs (Intel Xeon).", "Our DFT code, r²SCAN single point with band energies, 3 runs (14 atoms, 4×4×4 k-mesh): from 14 s (bands at 28 k-points) to 23 s (bands at 92 k-points) on 4 vCPUs (Intel Xeon), summing to 53 s.", "Our DFT code, r²SCAN+SOC single point with band energies (14 atoms, 48 k-points, bands at 10 k-points): 9 s on 16 vCPUs (Intel Xeon).", "Together these used 10 vCPU-minutes."]}}